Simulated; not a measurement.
{"formula": "ScRhPo", "space_group": "F-43m", "property": "relaxed structure and formation energy", "method": {"name": "r²SCAN", "program": "our DFT code", "known_error": "On compounds other than oxides and halides in our tests, it missed measured formation enthalpies by 0.06 eV per atom and volumes by 1.6% on average."}, "notes": ["A learned potential took the relaxation's first steps, and DFT finished it. No distortion of lower symmetry was looked for, except any that an order of spins or orbitals brings, so the crystal may be unstable against one.", "The values with spin–orbit coupling rest on a further run, with no atom moved. All the others leave it out. In our tests on six compounds, our DFT code and VASP differed by 0.01 eV per atom on average in the coupling's effect on the formation energy.", "The hull is built from a list of measured and predicted phases of these elements, in the same method. Most of those were relaxed by a learned potential and then loosely by DFT, which in a few left the potential's cell as it was.", "In our tests the cohesive energies of 22 transition metals missed by 0.4 eV per atom on average, and a compound carries its elements' errors in proportion.", "Without spin–orbit coupling, which lowers free atoms of Tl, Pb, Bi and Po, the cohesive energy is too high.", "The density takes Po's mass number as 209.", "Our list of phases has no other structure of this formula, so none was compared.", "Nearly all the compounds of Po from which the hull is built are copies of like elements' compounds, so a missing competing phase is likelier than usual.", "Polonium has no stable isotope, so this crystal is radioactive."], "caution": "Some of these results are doubtful; see the notes after them.", "structure": {"cell": {"a": 6.422}, "sites": [["Sc", "4a", 0, 0, 0], ["Rh", "4c", 0.25, 0.25, 0.25], ["Po", "4b", 0.5, 0.5, 0.5]], "relaxed_in": "r²SCAN", "before_relaxation": {"source": "a guess, made by putting other elements into another crystal's structure, with its cell estimated from like compounds, by learned potentials and a fit to DFT's volumes", "space_group": "F-43m", "cell": {"a": 6.421}, "sites": [["Sc", "4a", 0, 0, 0], ["Rh", "4c", 0.25, 0.25, 0.25], ["Po", "4b", 0.5, 0.5, 0.5]]}}, "values": {"formation_energy_eV_per_atom": -0.941, "energy_above_hull_meV_per_atom": 0, "cohesive_energy_eV_per_atom": 4.82, "band_gap_eV": 0.0, "states_at_fermi_level_per_eV_per_atom": 0.015, "unenhanced_sommerfeld_coefficient_mJ_per_K2_per_mol_of_atoms": 0.04, "density_g_per_cm3": 8.95, "volume_Å3_per_atom": 22.07, "magnetic_order": "none", "formation_energy_with_spin_orbit_eV_per_atom": -0.84, "band_gap_with_spin_orbit_eV": 0.0, "states_at_fermi_level_with_spin_orbit_per_eV_per_atom": 0.02, "dimensions_of_bonding": 3, "is_polar": false, "nearest_neighbours_Å": {"Rh–Po": 2.78, "Sc–Rh": 2.78}, "neighbours": {"Sc": "4 Rh at 2.78 Å and 6 Po at 3.21 Å", "Rh": "4 Po at 2.78 Å and 4 Sc at 2.78 Å", "Po": "4 Rh at 2.78 Å and 6 Sc at 3.21 Å"}, "lowest_mixture_of_other_formulas": [{"formula": "Sc2Po3", "space_group": "P-1", "share_of_atoms": 0.556, "formation_energy_eV_per_atom": -1.126, "structure_is_by_analogy": true}, {"formula": "ScRh3", "space_group": "Pm-3m", "share_of_atoms": 0.444, "formation_energy_eV_per_atom": -0.646, "structure_is_from": "the Materials Project"}], "energy_above_that_mixture_meV_per_atom": -28}, "notes_on_the_results": {"notes": ["The states at the Fermi level are averaged over about 0.1 eV. The mesh of k-points doesn't resolve so few, so they and the Sommerfeld coefficient are only rough.", "The formation energy is relative to hcp Sc (ferromagnetic in r²SCAN, unlike the real metal; the moments lower that metal by about 40 meV per Sc atom), fcc Rh and simple cubic Po.", "The relaxed crystal is itself among the listed phases, one built by analogy with a form of ScRhTe.", "No lower state came from starting with parallel spins.", "Any gap is under 0.05 eV, as the valence and conduction bands touch or nearly do.", "With spin–orbit coupling it has no gap, as the valence and conduction bands touch. Without it there is none, as they touch.", "Its bands, in r²SCAN, touch or overlap only slightly, and that functional can close a real gap."]}, "run_times": {"relaxation_and_ground_state": ["The learned potential PET-MAD, first guess at the structure, which DFT may not use (3 atoms): 14 s on 4 vCPUs (AMD EPYC).", "Our DFT code, r²SCAN single point, 4 runs (3 atoms): from 4 s (8×8×8 k-mesh, light settings) to 21 s (8×8×8 k-mesh, spin-polarised, light settings) on 4 vCPUs (Intel Xeon), summing to 50 s.", "Our DFT code, r²SCAN relaxation, 2 runs (3 atoms, 4 steps): 20 s (8×8×8 k-mesh) and 75 s (15×15×15 k-mesh) on 4 vCPUs (Intel Xeon).", "Our DFT code, r²SCAN single point with band energies, 3 runs (3 atoms, 9×9×9 k-mesh): from 7 s (bands at 2 k-points) to 27 s (bands at 345 k-points) on 4 vCPUs (Intel Xeon), summing to 49 s.", "Our DFT code, r²SCAN single point with density of states (3 atoms, 13×13×13 k-mesh): 18 s on 4 vCPUs (Intel Xeon).", "Our DFT code, r²SCAN+SOC single point with density of states (3 atoms, 13×13×13 k-mesh): 23 s on 16 vCPUs (Intel Xeon).", "Our DFT code, r²SCAN+SOC single point with band energies (3 atoms, 13×13×13 k-mesh, bands at 8 k-points): 51 s on 4 vCPUs (Intel Xeon).", "Together these used 25 vCPU-minutes."]}}